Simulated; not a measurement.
{"formula": "Zr4AgIn5", "space_group": "P4/mmm", "property": "orbital make-up of the electronic states", "method": {"name": "r²SCAN, with Löwdin's projections of the states", "program": "our DFT code", "known_error": "In our tests on 61 crystals, our DFT code and VASP agreed within 0.05 eV on a centre and 1 point on a share nine times in ten, but another choice of orbitals often changes a share by 10 to 60% of itself, and typically moves a centre by 0.1 eV, or by 0.3 for an early metal's d and 0.7 for a metal's p."}, "notes": ["Our DFT code projects the states on free atoms' orbitals, made orthogonal by Löwdin's method, and our own script averages over energy, so counts and shares are approximate.", "A shell's centre is the mean energy of the middle 80% of its filled states, over all its element's atoms, and its marks are the means around their 10% and 90% points. Its count includes its share of the bonds, so a formally empty shell has one too.", "Energies are from the Fermi level, and states are counted down to −12 eV, or −17 for Zr 4d, In 5s and In 5p. A shell may have gaps between its marks, so its centre is a mean and needn't be a level. Weight in a distant band can pull a mark far out, and the centre too.", "Densities of states are of both spins, and are converged to about 5%, except beside narrow peaks and in dips. Those at the Fermi level are averaged over about 0.1 eV, so beside a steep edge they take in its tail.", "The rest of the states lies in shells that aren't named, such as most elements' outer s, or in no orbital, as between the atoms. Most metals' empty p shells aren't projected on, so their neighbours' counts and shares take in part of that weight.", "These states are calculated without spin–orbit coupling, which would split In 5p."], "structure": {"cell": {"a": 3.168, "c": 21.415}, "sites": [["Zr", "2g", 0, 0, 0.192], ["Zr", "2g", 0, 0, 0.3972], ["Ag", "1a", 0, 0, 0], ["In", "1d", 0.5, 0.5, 0.5], ["In", "2h", 0.5, 0.5, 0.0915], ["In", "2h", 0.5, 0.5, 0.295]], "relaxed_in": "r²SCAN", "starting_structure": "a calculated one from the Alexandria database"}, "values": {"filled_shells": {"Zr 4d": {"electrons_per_atom": 3.1, "centre_eV": -1.63, "lower_mark_eV": -4.8, "upper_mark_eV": -0.3}, "Ag 4d": {"electrons_per_atom": 9.8, "centre_eV": -5.54, "lower_mark_eV": -6.5, "upper_mark_eV": -4.6}, "In 5s": {"electrons_per_atom": 1.1, "centre_eV": -6.22, "lower_mark_eV": -8.5, "upper_mark_eV": -2.8}, "In 5p": {"electrons_per_atom": 2.3, "centre_eV": -3.01, "lower_mark_eV": -6.9, "upper_mark_eV": -0.9}}, "states_at_the_fermi_level_per_eV_per_atom": 0.53, "mean_states_per_eV_per_atom_in_ranges_from_the_fermi_level": {"−1.5 to 0 eV": 0.64, "−0.3 to 0 eV": 0.55, "0 to 0.3 eV": 0.48, "0 to 1.5 eV": 0.53}, "shares_at_the_fermi_level_percent": {"Zr 4d": 69, "In 5p": 20, "In 5s": 4, "Ag 4d": 1, "the rest": 6}, "states_at_the_fermi_level_per_eV_per_atom_of_its_element": {"Zr 4d": 0.91, "Ag 4d": 0.045, "In 5s": 0.04, "In 5p": 0.21}}, "ground_state": {"method": "r²SCAN", "program": "our DFT code", "energy_above_hull_meV_per_atom": 37, "magnetic_order": "none"}, "notes_on_the_results": {"notes": ["Within 1.5 eV of the Fermi level the density of states, per eV and atom and averaged over about 0.1 eV, is highest (0.96) at the upper end of that range. Within 1.5 eV of the Fermi level it is lowest (0.37) at +0.70 eV."]}, "run_times": {"this_property": ["Our DFT code, r²SCAN single point with density of states (10 atoms, 363 k-points, 1,323-point k-mesh for the density of states): 18 s on 16 vCPUs (AMD EPYC)."]}}